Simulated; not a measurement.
{"formula": "Er4(Te4O10)(SO4)4", "space_group": "P-1", "property": "orbital make-up of the electronic states", "method": {"name": "r²SCAN, with Löwdin's projections of the states", "program": "our DFT code", "known_error": "In our tests on 61 crystals, our DFT code and VASP agreed within 0.05 eV on a centre and 1 point on a share nine times in ten, but another choice of orbitals often changes a share by 10 to 60% of itself, and typically moves a centre by 0.1 eV, or by 0.3 for an early metal's d and 0.7 for a metal's p."}, "notes": ["Our DFT code projects the states on free atoms' orbitals, made orthogonal by Löwdin's method, and our own script averages over energy, so counts and shares are approximate.", "A shell's centre is the mean energy of the middle 80% of its filled states, over all its element's atoms, and its marks are the means around their 10% and 90% points. Its count includes its share of the bonds, so a formally empty shell has one too.", "What a shell has below the lowest energy that is counted, as in the 2s bands of N, O and F, is left out, so its count can be short.", "Energies are from the valence-band top, and states are counted down to −12 eV, or −17 for Te 5s. A shell may have gaps between its marks, so its centre is a mean and needn't be a level. Weight in a distant band can pull a mark far out, and the centre too.", "The shares of the highest filled and the lowest empty state are means over any states that are degenerate with them. Those within 0.3 eV can differ, since a flatter band nearby can outweigh that state.", "The rest of the states lies in shells that aren't named, such as most elements' outer s, or in no orbital, as between the atoms. Most metals' empty p shells aren't projected on, so their neighbours' counts and shares take in part of that weight.", "The d shell of Er is wide enough to take in part of the neighbours' states, so its weight in the filled states can be too high.", "These states are calculated without spin–orbit coupling, which would split Te 5p.", "The remaining notes are on the crystal's structure and ground state.", "Er is calculated as trivalent, with its 4f electrons held in the core, so their moment and levels are left out. Its PAW file is pslibrary's, regenerated with an added f projector that was set by agreement with VASP.", "The gap in r²SCAN is usually too narrow, but the 4f levels that are left out, above all Pr's and Tb's, can really lie inside a wide gap, and make the real one narrower still.", "The ground state's values with spin–orbit coupling are our DFT code's without it, plus the changes that VASP finds in r²SCAN, since our DFT code can't add it with our PAW files that hold 4f electrons in the core."], "structure": {"cell": {"a": 5.372, "b": 8.255, "c": 13.288, "alpha": 88.66, "beta": 87.47, "gamma": 72.76}, "sites": [["Er", "2i", 0.0953, 0.2305, 0.3794], ["Er", "2i", 0.2344, 0.2251, 0.8737], ["Te", "2i", 0.4494, 0.5731, 0.3637], ["Te", "2i", 0.4582, 0.4454, 0.1163], ["S", "2i", 0.1136, 0.0843, 0.1262], ["S", "2i", 0.269, 0.0778, 0.6212], ["O", "2i", 0.0512, 0.1888, 0.2183], ["O", "2i", 0.1303, 0.5883, 0.1325], ["O", "2i", 0.105, 0.9819, 0.893], ["O", "2i", 0.1497, 0.1657, 0.7144], ["O", "2i", 0.1532, 0.1968, 0.043], ["O", "2i", 0.1519, 0.9443, 0.5973], ["O", "2i", 0.2188, 0.2065, 0.5387], ["O", "2i", 0.2549, 0.5649, 0.577], ["O", "2i", 0.3095, 0.4023, 0.3317], ["O", "2i", 0.3551, 0.9443, 0.139], ["O", "2i", 0.3905, 0.4061, 0.9621], ["O", "2i", 0.4091, 0.4189, 0.7728], ["O", "2i", 0.4478, 0.9941, 0.3679]], "relaxed_in": "r²SCAN", "starting_structure": "a measured one from the Crystallography Open Database"}, "values": {"filled_shells": {"Er 5d": {"electrons_per_atom": 1.2, "centre_eV": -3.6, "lower_mark_eV": -7.8, "upper_mark_eV": -0.9}, "Te 5s": {"electrons_per_atom": 1.4, "centre_eV": -7.62, "lower_mark_eV": -10.2, "upper_mark_eV": -0.7}, "Te 5p": {"electrons_per_atom": 1.9, "centre_eV": -3.66, "lower_mark_eV": -5.6, "upper_mark_eV": -0.9}, "S 3p": {"electrons_per_atom": 1.2, "centre_eV": -6.34, "lower_mark_eV": -6.8, "upper_mark_eV": -4.0}, "O 2p": {"electrons_per_atom": 4.9, "centre_eV": -2.58, "lower_mark_eV": -6.7, "upper_mark_eV": -0.5}}, "shares_within_0.3_eV_of_the_valence_band_top_percent": {"O 2p": 86, "Te 5p": 5, "Te 5s": 5, "Er 5d": 1, "the rest": 2}, "shares_within_0.3_eV_of_the_conduction_band_bottom_percent": {"Te 5p": 64, "O 2p": 16, "Er 5d": 3, "the rest": 17}, "shares_of_the_highest_filled_state_percent": {"O 2p": 79, "Te 5s": 9, "Te 5p": 8, "Er 5d": 1, "the rest": 2}, "shares_of_the_lowest_empty_state_percent": {"Te 5p": 62, "O 2p": 14, "Er 5d": 5, "the rest": 18}}, "ground_state": {"method": "r²SCAN", "program": "our DFT code", "energy_above_hull_meV_per_atom": 0, "magnetic_order_without_4f_moments": "none"}, "run_times": {"this_property": ["Our DFT code, r²SCAN single point with density of states (38 atoms, 60 k-points, 385-point k-mesh for the density of states): 2.9 min on 16 vCPUs (AMD EPYC)."]}}